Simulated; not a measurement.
{"formula": "Li10ZnP4S16", "space_group": "P1", "property": "spin–orbit splittings at the band edges", "method": {"name": "r²SCAN with spin–orbit coupling", "program": "dft", "known_error": "In our tests on 11 semiconductors with no atom heavier than tellurium, r²SCAN's split-off energies were typically 5% under the measured ones (in Carrier and Wei, arXiv:cond-mat/0403409), while its gaps are usually too narrow, and its spin splittings have had only one test against measurement (Sakano et al., arXiv:1205.3005)."}, "notes": ["The bands, and so the gap, were made self-consistent with spin–orbit coupling, with no atom moved.", "Coordinates of k are in the reciprocal axes of the conventional cell.", "The remaining notes are on the crystal's structure and ground state.", "The gap in r²SCAN is typically 20 to 30% too narrow, by our tests."], "structure": {"cell": {"a": 6.111, "b": 7.851, "c": 12.883, "alpha": 90.46, "beta": 90.34, "gamma": 90.16}, "sites": [["Li", "1a", 0, 0, 0], ["Li", "1a", 0.003, 0.0074, 0.5085], ["Li", "1a", 0.0069, 0.5173, 0.4992], ["Li", "1a", 0.012, 0.2605, 0.2693], ["Li", "1a", 0.0076, 0.233, 0.7641], ["Li", "1a", 0.4342, 0.9302, 0.8319], ["Li", "1a", 0.502, 0.5119, 0.1846], ["Li", "1a", 0.5077, 0.0179, 0.1819], ["Li", "1a", 0.5151, 0.7794, 0.4275], ["Li", "1a", 0.9965, 0.5163, 0.002], ["Zn", "1a", 0.5075, 0.4935, 0.6892], ["P", "1a", 0.0099, 0.7469, 0.7518], ["P", "1a", 0.5013, 0.2573, 0.438], ["P", "1a", 0.4979, 0.2733, 0.9345], ["P", "1a", 0.9992, 0.7634, 0.2559], ["S", "1a", 0.1059, 0.5463, 0.183], ["S", "1a", 0.1103, 0.9765, 0.1812], ["S", "1a", 0.1122, 0.7658, 0.4061], ["S", "1a", 0.116, 0.7526, 0.9011], ["S", "1a", 0.1204, 0.522, 0.6815], ["S", "1a", 0.15, 0.9514, 0.6829], ["S", "1a", 0.1607, 0.2609, 0.9379], ["S", "1a", 0.1659, 0.2591, 0.4416], ["S", "1a", 0.5964, 0.2484, 0.7793], ["S", "1a", 0.6062, 0.0494, 0.9965], ["S", "1a", 0.6021, 0.4901, 0.0008], ["S", "1a", 0.6092, 0.2669, 0.2877], ["S", "1a", 0.6111, 0.0563, 0.5189], ["S", "1a", 0.6094, 0.4821, 0.5114], ["S", "1a", 0.6639, 0.7658, 0.2536], ["S", "1a", 0.6771, 0.7539, 0.7247]], "relaxed_in": "r²SCAN", "starting_structure": "a calculated one from the Materials Project"}, "values": {"r²SCAN_gap_without_the_coupling_eV": 3.09, "r²SCAN_gap_with_the_coupling_eV": 3.09, "valence_top_at": "Γ", "conduction_bottom_at": "near k = (0.21, 0, 0.04)", "valence_spin_splitting_meV": 0, "valence_spin_splitting_coefficient_α_eV_Å": "under 0.05", "conduction_spin_splitting_meV": 2}, "ground_state": {"method": "r²SCAN", "program": "dft", "energy_above_hull_meV_per_atom": 11, "magnetic_order": "none"}, "notes_on_the_results": {"notes": ["Without the coupling, neither edge is a threefold level that lies clear of the other bands, so no split-off energy is given.", "Spins at the valence edge: the band's two branches lie within 1 meV of each other. Near Γ they have no splitting that is linear in k, or one with a coefficient under 0.05 eV Å. The fit gives about 0.007, which is too small to be resolved here.", "Spins at the conduction edge: the band's two branches lie 1.8 meV apart. The edge is a valley away from the k-points at which time reversal makes them meet, so it has no linear coefficient."]}, "run_times": {"this_property": ["r²SCAN+SOC single point with band energies (31 atoms, 18 k-points, with a search for the band edges over many further k-points): 3.6 min on 16 vCPUs (Intel Xeon)."]}}